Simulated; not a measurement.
{"case": "Sn in place of Ge or Si at the interface of C49-TiSi₂(010) on Si₀.₅Ge₀.₅(001)", "method": "The results below are calculated by density functional theory, and not measured. Each follows the name of its functional. The learned potential PET-MAD relaxed 332 starting structures. From its lowest, r²SCAN in our DFT code (PAW, 500 eV, Gaussian smearing of 0.1 eV) relaxed 23 to 0.02 eV/Å on a shifted 3×3 k-mesh, and gave the listed sites' values on 5×5. The slab has a dipole correction. Its two ends are held, at the distance that PET-MAD's relaxation or else the clean cell gave, unless r²SCAN's stress across it was over 0.3 GPa and so reset that. HSE06, also in our DFT code, ran on the whole cell at r²SCAN's structures. Its value is its difference from r²SCAN on 3×3, added to r²SCAN's. Taking that on 2×2 instead moves the energies and shifts that are given by up to 0.02 eV. For 5 of HSE06's sites our DFT code warned that a state with a gap or unpaired electrons might lie lower, which wasn't pursued. Band edges are the bulk crystal's in the same functional, placed in the cell by the potential at its atoms. For the lower density, only each region's lowest site, and any undistorted rival of a distorted one, were relaxed again by r²SCAN in a wider cell, with spin where they had it and values on 3×3. The meshes leave a change of under about 0.03 eV between the densities unresolved. A site has spin only where a moment is given. Nothing has spin–orbit coupling.", "check_against_measurements": "This method failed its check against measurements: r²SCAN missed 14 segregation and partition energies at silicides and germanides by 0.46 eV (root mean square), against 0.28 eV for guessing zero, though nearly all of those rest on one study each and about half weren't at equilibrium. Its shifts at the lowest site missed 22 measured changes in the effective barrier, mostly at unknown densities of dopant, by 0.26 eV, against 0.29 eV for guessing no change, and had the right sign for only 11 of the 15 that were 0.1 eV or more. No measurement tested the segregation energy from the semiconductor's interior, which site is lowest, the barriers themselves, or any value in HSE06 or at the lower density.", "numerical_checks": "In 24 cases at contacts, r²SCAN single points in VASP came within 0.08 eV of our DFT code's for one segregation energy each and any shift, and a finer k-mesh moved those by up to 0.04 eV. A longer search found no lower site for that energy but for a form of Se in Si that only a dense sheet can take. A slab thinner by a fifth moved four dopants' energies at one contact by up to 0.07 eV from the semiconductor's interior and 0.13 eV from the metal's.", "limits": "This is one ordered interface at 0 K, with one dopant atom in each cell. It has no steps, dislocations, vacancies, clusters or second phases, which can dominate a real sample, and nothing tests whether so much of the dopant would dissolve.", "interface": "Calculated figures here are r²SCAN's, unless another method is named. C49-TiSi₂ (space group Cmcm, with a = 3.53, b = 13.52 and c = 3.57 Å before straining) is laid with its (010) face on Si₀.₅Ge₀.₅(001), and its [1 0 1] direction along the semiconductor's [2 1 0]. The semiconductor has r²SCAN's own lattice, and the contact is strained to fit it, by −1.0% both along that direction and across it, with a shear strain of 0.5%. That leaves it under a mean compression of 2.8 GPa, which a relaxed film lacks. That stress raises a dopant's energy inside the contact by about 0.09 eV for each 5 Å³ that it adds, and does the opposite for one that shrinks the crystal. This orientation was picked because it fits a small cell, and needn't be the one in which a real film grows. The SiGe is an ordered stand-in for the random alloy, in which every atom has two Si and two Ge neighbours. The Si₀.₅Ge₀.₅ ends in a plane of 2 Si and 2 Ge, with 1 bond between those atoms. The next plane has 5 Si, and the one over it 5 Ti. The bonds from the semiconductor to the contact, up to 1.2 times the sum of the covalent radii, are 3 Ge–Si of 2.45 to 2.68 Å, 2 Si–Si of 2.37 to 2.39 Å, 2 Si–Ti of 2.64 to 2.83 Å and 2 Ge–Ti of 2.68 to 2.81 Å. The slab has 29 Å of the semiconductor under 17 Å of the contact. The contact's far face is held on the strained crystal's sites, and is bare. Hydrogen closes every bond of the semiconductor's far face. The learned potential PET-MAD searched over where each crystal ends and how the two lie, with single atoms of Ti and Si added or removed, and r²SCAN relaxed 10 of its lowest structures. The lowest of those was taken. Short anneals with that potential then found no lower arrangement of the same atoms, and in r²SCAN another is only 0.16 eV higher. The search may have missed a lower structure, and kept only abrupt ones, so any mixing or further reaction of the two crystals is left out. The structure wasn't compared with a measured one.", "definitions": "The segregation energy is that of the cell with Sn on the lowest site found at the interface, less that with it on the lowest found in one side's interior, both in place of Ge or Si. It is negative where the dopant prefers the interface, which reaches from about 4.0 Å under the boundary to 4.6 Å over it. The boundary is the height at which Si₀.₅Ge₀.₅, below, meets C49-TiSi₂. The energies in sites count from that lowest site at the interface. Every cell is neutral and has one dopant, so in an interior too the dopants form a sheet. Its carriers can pass to the other side, 1 to 2 nm away, so that reference isn't a bulk crystal's at a set Fermi level. The shift is the doped cell's barrier for electrons less the clean cell's, from the electrostatic potential at the deep atoms of each side, so that it includes any band bending in the first 1 to 2 nm. The barrier for holes changes by as much the other way. A barrier lies between the Fermi level and a band edge of bulk Si₀.₅Ge₀.₅, and is negative where the Fermi level is in that band. Sn was also tried in place of Ti or as an interstitial, with DFT only where the potential put that near the lowest. Sites that replace different atoms are compared at the chemical potentials that the crystals Si, Ge and TiSi₂ set.", "dopant_density_in_1e14_per_cm2": 1.62, "segregation_energy_eV": {"from the interior of Si₀.₅Ge₀.₅": {"r2SCAN": -0.34, "HSE06": -0.29}, "from the interior of C49-TiSi₂": {"r2SCAN": -1.4, "HSE06": -1.4}}, "electron_barrier_shift_eV": {"r2SCAN": 0.07, "HSE06": 0.08}, "lowest_site_at_the_interface": {"relaxed_in": "r2SCAN", "place": "the first atomic layer of Si₀.₅Ge₀.₅", "sort": "in place of Si", "height_over_the_boundary_A": -1.0, "neighbours": "3 Si at 2.59 to 3.18 Å, 2 Ge at 2.60 to 2.79 Å and 2 Ti at 2.97 to 3.53 Å", "replaces_atom": 95}, "partition_energy_eV": {"inside C49-TiSi₂ less inside Si₀.₅Ge₀.₅": {"r2SCAN": 1.07, "HSE06": 1.11}}, "barriers_eV": {"r2SCAN": {"clean": {"for electrons": 0.39, "for holes": 0.2}, "doped": {"for electrons": 0.46, "for holes": 0.13}}, "HSE06": {"clean": {"for electrons": 0.53, "for holes": 0.4}, "doped": {"for electrons": 0.61, "for holes": 0.32}}}, "at_a_lower_density_in_r2SCAN": {"dopant_density_in_1e14_per_cm2": 0.81, "segregation_energy_eV": {"from the interior of Si₀.₅Ge₀.₅": -0.26, "from the interior of C49-TiSi₂": -1.39}, "electron_barrier_shift_eV": 0.03, "neighbours_at_the_interface": "2 Si at 2.59 to 2.67 Å, 2 Ge at 2.60 to 2.78 Å and 1 Ti at 2.94 Å"}, "sites": [{"relaxed_in": "r2SCAN", "place": "the interior of Si₀.₅Ge₀.₅", "sort": "in place of Si", "height_over_the_boundary_A": -16.2, "neighbours": "2 Si at 2.54 Å and 2 Ge at 2.57 Å", "replaces_atom": 44, "counts_as_the_interface": false, "energy_eV": {"r2SCAN": 0.34, "HSE06": 0.29}}, {"relaxed_in": "r2SCAN", "place": "the interior of Si₀.₅Ge₀.₅", "sort": "in place of Ge", "height_over_the_boundary_A": -14.8, "neighbours": "2 Si at 2.54 Å and 2 Ge at 2.56 Å", "replaces_atom": 49, "counts_as_the_interface": false, "energy_eV": {"r2SCAN": 0.35}}, {"relaxed_in": "r2SCAN", "place": "the sixth atomic layer of Si₀.₅Ge₀.₅", "sort": "in place of Si", "height_over_the_boundary_A": -7.8, "neighbours": "2 Si at 2.54 Å and 2 Ge at 2.56 to 2.57 Å", "replaces_atom": 85, "counts_as_the_interface": false, "energy_eV": {"r2SCAN": 0.34}}, {"relaxed_in": "r2SCAN", "place": "the third atomic layer of Si₀.₅Ge₀.₅", "sort": "in place of Si", "height_over_the_boundary_A": -3.6, "neighbours": "2 Si at 2.55 to 2.56 Å and 2 Ge at 2.59 to 2.60 Å", "replaces_atom": 91, "counts_as_the_interface": true, "energy_eV": {"r2SCAN": 0.15, "HSE06": 0.12}, "electron_barrier_shift_eV": {"r2SCAN": 0.01, "HSE06": 0.01}}, {"relaxed_in": "r2SCAN", "place": "the first atomic layer of Si₀.₅Ge₀.₅", "sort": "in place of Si", "height_over_the_boundary_A": -1.0, "neighbours": "3 Si at 2.59 to 3.18 Å, 2 Ge at 2.60 to 2.79 Å and 2 Ti at 2.97 to 3.53 Å", "replaces_atom": 95, "counts_as_the_interface": true, "energy_eV": {"r2SCAN": 0.0, "HSE06": 0.0}, "electron_barrier_shift_eV": {"r2SCAN": 0.07, "HSE06": 0.08}}, {"relaxed_in": "r2SCAN", "place": "the first atomic layer of Si₀.₅Ge₀.₅", "sort": "in place of Ge", "height_over_the_boundary_A": -1.0, "neighbours": "1 Ge at 2.60 Å, 4 Si at 2.61 to 3.12 Å and 2 Ti at 2.95 to 3.48 Å", "replaces_atom": 96, "counts_as_the_interface": true, "energy_eV": {"r2SCAN": 0.02, "HSE06": 0.01}, "electron_barrier_shift_eV": {"r2SCAN": 0.07, "HSE06": 0.08}}, {"relaxed_in": "r2SCAN", "place": "the first atomic layer of Si₀.₅Ge₀.₅", "sort": "in place of Si", "height_over_the_boundary_A": -0.9, "neighbours": "2 Si at 2.56 to 2.69 Å, 1 Ge at 2.59 Å and 1 Ti at 2.77 Å", "replaces_atom": 83, "counts_as_the_interface": true, "energy_eV": {"r2SCAN": 0.08}, "electron_barrier_shift_eV": {"r2SCAN": 0.07}}, {"relaxed_in": "r2SCAN", "place": "the first atomic layer of C49-TiSi₂", "sort": "in place of Si", "height_over_the_boundary_A": 0.3, "neighbours": "1 Si at 2.60 Å, 1 Ge at 2.66 Å and 4 Ti at 2.84 to 2.94 Å", "replaces_atom": 118, "counts_as_the_interface": true, "energy_eV": {"r2SCAN": 0.09}, "electron_barrier_shift_eV": {"r2SCAN": 0.08}}, {"relaxed_in": "r2SCAN", "place": "the interior of C49-TiSi₂", "sort": "in place of Si", "height_over_the_boundary_A": 10.4, "neighbours": "4 Si at 2.60 Å and 4 Ti at 2.74 to 2.75 Å", "replaces_atom": 147, "counts_as_the_interface": false, "energy_eV": {"r2SCAN": 1.4, "HSE06": 1.4}}], "change_in_an_electrons_potential_energy": {"about": "In r²SCAN, with the dopant on that lowest site: the median over the other atoms in slices of 4 Å, against the deep atoms of Si₀.₅Ge₀.₅.", "height_over_the_boundary_A": [-29, -26, -22, -18, -13, -10, -6, -2, 2, 7, 10, 14, 17], "eV": [0.0, 0.0, 0.0, 0.0, 0.0, 0.0, 0.0, 0.02, -0.08, -0.07, -0.07, -0.07, -0.07]}, "structures": {"about": "Cartesian positions in Å, both relaxed in r²SCAN. The doped one has the lowest site at the interface, and began from PET-MAD's relaxed structure. Atoms count from 1.", "cell": [[5.5488, 5.5488, 0.0], [-5.5488, 5.5488, 0.0], [0.0, 0.0, 61.5649]], "boundary_z": 37.86, "held_atoms": [1, 2, 3, 5, 17, 18, 19, 21, 33, 34, 35, 36, 37, 38, 39, 40, 141, 143, 144, 149, 151, 152, 157, 159, 160, 165, 167, 168, 173, 175, 176], "clean": ["Si -1.582 3.877 7.877", "Ge 1.146 6.705 7.832", "Si -0.002 8.294 9.186", "Si -1.340 6.912 10.558", "Ge -2.709 5.556 9.133", "Ge -4.159 4.162 10.533", "Si -0.030 11.051 11.935", "Si -1.361 9.669 13.323", "Ge -2.748 8.291 11.929", "Ge 1.350 1.354 13.316", "Si -0.029 2.739 14.712", "Si 4.187 6.904 16.099", "Ge 2.804 5.519 14.704", "Ge 1.355 4.133 16.095", "Si -0.030 5.520 17.485", "Ge -2.745 2.747 17.486", "Si -1.583 9.426 7.876", "Ge 1.146 1.156 7.832", "Si -0.001 2.745 9.186", "Si -1.340 1.363 10.557", "Ge 2.839 5.557 9.132", "Ge 1.390 4.162 10.533", "Si -0.029 5.502 11.935", "Si -1.361 4.120 13.323", "Ge 2.800 8.291 11.928", "Ge 1.351 6.903 13.316", "Si -0.029 8.288 14.711", "Si -1.362 6.904 16.097", "Ge -2.745 5.518 14.704", "Ge 1.355 9.681 16.096", "Si -0.030 11.068 17.487", "Ge -2.745 8.295 17.484", "H -2.648 2.873 7.648", "H -1.130 4.266 6.517", "H 0.110 5.599 7.601", "H 1.552 7.171 6.435", "H -2.649 8.422 7.647", "H -1.129 9.815 6.517", "H -5.438 5.599 7.603", "H 1.552 1.621 6.434", "Si -1.361 4.136 18.875", "Ge 1.353 6.910 18.874", "Si -0.031 8.298 20.265", "Si -1.362 6.913 21.655", "Ge -2.745 5.525 20.263", "Ge 1.354 9.689 21.651", "Si 5.518 5.531 23.037", "Si -1.360 9.697 24.429", "Ge -2.746 8.302 23.046", "Ge 1.349 1.367 24.432", "Si -0.033 2.757 25.822", "Si -1.364 1.373 27.217", "Ge 2.805 5.535 25.821", "Ge 1.354 4.148 27.205", "Si -0.034 5.550 28.578", "Ge -2.742 2.758 28.618", "Si -1.362 9.683 18.875", "Ge 1.354 1.362 18.874", "Si -0.029 2.751 20.263", "Si -1.362 1.365 21.648", "Ge 2.802 5.523 20.263", "Ge 1.354 4.139 21.656", "Si -0.031 5.529 23.046", "Si -1.365 4.140 24.431", "Ge -2.745 2.753 23.038", "Ge 1.356 6.920 24.431", "Si -0.026 8.314 25.817", "Si -1.363 6.923 27.187", "Ge -2.753 5.525 25.819", "Ge 1.352 9.695 27.227", "Si 5.511 5.539 28.615", "Ge -2.743 8.301 28.581", "Si -1.349 4.174 29.978", "Ge 1.338 6.918 29.994", "Si -0.038 8.316 31.386", "Si -1.367 6.929 32.778", "Ge -2.742 5.541 31.379", "Ge 1.355 9.706 32.771", "Si -0.046 0.081 34.066", "Si 4.239 4.278 35.501", "Ge -2.695 8.297 34.242", "Ge 1.319 1.363 35.595", "Si 0.000 2.793 37.016", "Ge 2.780 5.544 36.977", "Si -1.378 9.682 29.986", "Ge 1.362 1.386 29.989", "Si -0.005 2.806 31.364", "Si -1.366 1.388 32.647", "Ge 2.767 5.500 31.374", "Ge 1.348 4.147 32.866", "Si -0.097 5.554 34.225", "Si -1.397 4.051 35.541", "Ge 2.817 8.243 34.088", "Ge 1.342 6.957 35.579", "Si 0.414 8.819 36.805", "Ge -3.251 5.007 36.818", "Ti 1.372 9.676 39.329", "Ti -0.823 8.578 43.480", "Si 1.387 9.680 44.101", "Si -0.865 8.562 38.808", "Si 0.834 8.005 41.447", "Si -0.272 10.240 41.442", "Ti -3.046 7.458 39.523", "Ti 0.282 0.792 43.486", "Si -3.049 7.454 44.080", "Si 0.173 0.846 38.847", "Si -3.610 5.803 41.442", "Si 0.833 2.465 41.477", "Ti -0.785 3.019 39.524", "Ti 2.491 7.469 43.488", "Si -0.835 3.016 44.086", "Si 2.590 7.430 38.870", "Si 4.160 6.902 41.475", "Si -2.504 3.566 41.447", "Ti 3.556 5.240 39.526", "Ti 1.388 4.129 43.513", "Si 3.609 5.245 44.085", "Si 1.386 4.123 38.400", "Si 3.037 3.569 41.476", "Si 1.943 5.793 41.482", "Ti 0.274 6.353 39.535", "Ti -1.952 5.231 43.478", "Si 0.273 6.354 44.080", "Si -1.919 5.229 38.910", "Si -0.261 4.691 41.480", "Si -1.388 6.906 41.473", "Ti -3.608 5.793 46.298", "Si -0.280 10.235 45.687", "Ti 3.052 3.575 46.294", "Si 0.834 2.462 45.677", "Ti -0.277 4.685 46.294", "Si -2.495 3.575 45.687", "Ti 4.161 6.905 46.295", "Si 1.940 5.799 45.677", "Ti 0.832 8.016 46.297", "Si -1.388 6.904 45.679", "Ti -0.278 10.235 50.282", "Si -3.607 5.796 50.946", "Si 1.387 9.679 48.298", "Si 0.278 0.801 48.299", "Ti -3.052 7.461 53.073", "Si 0.277 0.802 52.583", "Si -3.607 5.796 55.065", "Si 0.832 2.467 55.065", "Ti 0.832 2.466 50.280", "Si 3.051 3.576 50.946", "Si -3.052 7.460 48.296", "Si 1.387 4.131 48.296", "Ti 3.606 5.241 53.073", "Si 1.387 4.131 52.585", "Si 3.051 3.577 55.065", "Si 1.942 5.796 55.065", "Ti -2.498 3.576 50.282", "Si -0.278 4.686 50.946", "Si -0.832 3.021 48.296", "Si -1.941 5.240 48.298", "Ti 0.277 6.351 53.073", "Si -1.943 5.241 52.583", "Si -0.278 4.686 55.065", "Si -1.388 6.906 55.065", "Ti 1.942 5.795 50.280", "Si 4.161 6.905 50.946", "Si 3.606 5.241 48.296", "Si 2.496 7.460 48.298", "Ti -0.833 3.022 53.073", "Si 2.496 7.461 52.583", "Si 4.161 6.906 55.065", "Si -2.498 3.576 55.065", "Ti -1.388 6.905 50.281", "Si 0.832 8.015 50.946", "Si 0.277 6.350 48.295", "Si -0.834 8.570 48.298", "Ti 1.387 9.680 53.073", "Si -0.833 8.570 52.583", "Si 0.832 8.016 55.065", "Si -0.278 10.235 55.065"], "doped": ["Si -1.582 3.877 7.704", "Ge 1.146 6.705 7.659", "Si -0.002 8.294 9.013", "Si -1.329 6.898 10.386", "Ge -2.709 5.556 8.960", "Ge -4.148 4.148 10.360", "Si -0.019 11.030 11.763", "Si -1.342 9.638 13.152", "Ge -2.738 8.270 11.757", "Ge 1.370 1.323 13.145", "Si -0.009 2.701 14.541", "Si 4.216 6.855 15.929", "Ge 2.824 5.481 14.534", "Ge 1.385 4.084 15.925", "Si 0.000 5.465 17.316", "Ge -2.716 2.692 17.317", "Si -1.583 9.426 7.703", "Ge 1.146 1.156 7.659", "Si -0.001 2.745 9.013", "Si -1.329 1.349 10.385", "Ge 2.839 5.557 8.959", "Ge 1.401 4.149 10.360", "Si -0.018 5.481 11.763", "Si -1.342 4.089 13.152", "Ge 2.811 8.270 11.757", "Ge 1.371 6.871 13.145", "Si -0.009 8.250 14.541", "Si -1.333 6.856 15.927", "Ge -2.725 5.481 14.534", "Ge 1.385 9.632 15.925", "Si 0.000 11.012 17.317", "Ge -2.716 8.240 17.315", "H -2.648 2.873 7.474", "H -1.130 4.266 6.343", "H 0.110 5.599 7.428", "H 1.552 7.171 6.262", "H -2.649 8.422 7.473", "H -1.129 9.815 6.344", "H -5.438 5.599 7.429", "H 1.552 1.621 6.261", "Si -1.323 4.070 18.706", "Ge 1.391 6.844 18.706", "Si 0.008 8.226 20.098", "Si -1.314 6.830 21.488", "Ge -2.706 5.453 20.096", "Ge 1.402 9.605 21.486", "Si 5.565 5.442 22.873", "Si -1.305 9.596 24.263", "Ge -2.699 8.214 22.878", "Ge 1.407 1.269 24.267", "Si 0.025 2.652 25.662", "Si -1.296 1.254 27.055", "Ge 2.862 5.427 25.659", "Ge 1.420 4.032 27.050", "Si 0.030 5.429 28.424", "Ge -2.682 2.637 28.446", "Si -1.323 9.617 18.707", "Ge 1.393 1.295 18.705", "Si 0.010 2.678 20.094", "Si -1.314 1.282 21.481", "Ge 2.841 5.452 20.094", "Ge 1.401 4.055 21.486", "Si 0.018 5.437 22.878", "Si -1.306 4.039 24.265", "Ge -2.696 2.663 22.872", "Ge 1.415 6.816 24.263", "Si 0.031 8.204 25.645", "Si -1.294 6.805 27.021", "Ge -2.694 5.420 25.651", "Ge 1.417 9.575 27.051", "Si 5.584 5.408 28.447", "Ge -2.670 8.174 28.419", "Si -1.286 4.037 29.814", "Ge 1.415 6.794 29.835", "Si 0.041 8.183 31.243", "Si -1.274 6.772 32.631", "Ge -2.667 5.394 31.236", "Ge 1.434 9.565 32.650", "Si 0.018 -0.067 33.959", "Si 4.217 4.127 35.329", "Ge -2.651 8.142 34.043", "Ge 1.401 1.248 35.463", "Si 0.130 2.715 36.936", "Ge 2.953 5.399 36.911", "Si -1.294 9.546 29.823", "Ge 1.449 1.238 29.820", "Si 0.066 2.649 31.172", "Si -1.269 1.231 32.484", "Ge 2.851 5.365 31.200", "Ge 1.422 3.987 32.648", "Si 0.013 5.364 34.050", "Si -1.286 3.876 35.381", "Ge 2.923 8.081 33.927", "Ge 1.554 6.654 35.381", "Sn 0.539 8.601 36.769", "Ge -3.006 4.990 36.670", "Ti 1.378 9.758 39.372", "Ti -0.844 8.615 43.477", "Si 1.371 9.711 44.096", "Si -0.908 8.625 39.035", "Si 0.815 8.053 41.441", "Si -0.299 10.290 41.442", "Ti -3.088 7.479 39.545", "Ti 0.262 0.828 43.493", "Si -3.065 7.490 44.077", "Si 0.150 0.900 38.739", "Si -3.633 5.846 41.455", "Si 0.806 2.507 41.473", "Ti -0.792 3.073 39.504", "Ti 2.477 7.501 43.478", "Si -0.851 3.048 44.083", "Si 2.550 7.512 38.982", "Si 4.140 6.952 41.461", "Si -2.520 3.620 41.437", "Ti 3.531 5.299 39.481", "Ti 1.367 4.167 43.509", "Si 3.592 5.278 44.088", "Si 1.370 4.149 38.356", "Si 3.011 3.611 41.474", "Si 1.919 5.835 41.472", "Ti 0.259 6.401 39.514", "Ti -1.965 5.267 43.482", "Si 0.260 6.390 44.079", "Si -1.915 5.311 38.774", "Si -0.282 4.727 41.463", "Si -1.407 6.942 41.472", "Ti -3.619 5.819 46.295", "Si -0.293 10.261 45.685", "Ti 3.038 3.601 46.294", "Si 0.819 2.488 45.675", "Ti -0.291 4.711 46.293", "Si -2.510 3.601 45.684", "Ti 4.148 6.930 46.296", "Si 1.925 5.826 45.679", "Ti 0.821 8.041 46.296", "Si -1.402 6.935 45.677", "Ti -0.284 10.246 50.281", "Si -3.611 5.805 50.945", "Si 1.378 9.698 48.296", "Si 0.269 0.819 48.297", "Ti -3.052 7.461 53.073", "Si 0.275 0.804 52.583", "Si -3.607 5.796 55.065", "Si 0.832 2.467 55.065", "Ti 0.826 2.478 50.280", "Si 3.048 3.585 50.946", "Si -3.061 7.479 48.294", "Si 1.377 4.149 48.295", "Ti 3.606 5.241 53.073", "Si 1.385 4.134 52.584", "Si 3.051 3.577 55.065", "Si 1.942 5.796 55.065", "Ti -2.503 3.587 50.282", "Si -0.281 4.695 50.946", "Si -0.842 3.038 48.295", "Si -1.951 5.258 48.296", "Ti 0.277 6.351 53.073", "Si -1.945 5.243 52.582", "Si -0.278 4.686 55.065", "Si -1.388 6.906 55.065", "Ti 1.936 5.807 50.280", "Si 4.158 6.914 50.945", "Si 3.597 5.259 48.295", "Si 2.487 7.478 48.298", "Ti -0.833 3.022 53.073", "Si 2.494 7.462 52.583", "Si 4.161 6.906 55.065", "Si -2.498 3.576 55.065", "Ti -1.393 6.917 50.280", "Si 0.828 8.024 50.946", "Si 0.268 6.369 48.294", "Si -0.843 8.589 48.297", "Ti 1.387 9.680 53.073", "Si -0.835 8.572 52.583", "Si 0.832 8.016 55.065", "Si -0.278 10.235 55.065"]}, "run_times": ["r²SCAN relaxation in our DFT code, 25 runs (176 to 177 atoms): 302 to 580 s each on 16 vCPUs (AMD EPYC).", "search of the dopant's sites with the learned potential PET-MAD (176 atoms): 721 s on 16 vCPUs (Intel Xeon).", "r²SCAN single point in our DFT code, 29 runs (2 to 176 atoms): 5 to 602 s each on 16 vCPUs (AMD EPYC).", "HSE06 single point in our DFT code, 6 runs (176 atoms): 414 to 776 s each on 60 vCPUs (AMD EPYC, Intel Xeon).", "HSE06 single point in our DFT code, 6 runs (176 atoms): 143 to 238 s each on 32 vCPUs (AMD EPYC).", "HSE06 single point in our DFT code, 2 runs (2 atoms): 6 to 7 s each on 16 vCPUs (AMD EPYC).", "r²SCAN relaxation in our DFT code, 5 runs (352 atoms): 294 to 657 s each on 32 vCPUs (AMD EPYC).", "r²SCAN single point in our DFT code, 4 runs (352 atoms): 255 to 645 s each on 32 vCPUs (AMD EPYC).", "r²SCAN band edges of a bulk crystal in our DFT code, 2 runs (4 atoms): 8 to 9 s each on 16 vCPUs (AMD EPYC).", "HSE06 band edges of a bulk crystal in our DFT code (4 atoms): 20 s on 16 vCPUs (AMD EPYC)."]}